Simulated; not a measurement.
{"series": "recombinative desorption, as the reaction changes (crystal: Ge; face: (111); cover of the other sites: H; site: two neighbouring top atoms)", "what_changes": "the reaction", "about": "These values are gathered from the members' own records, and the series may have further members that aren't given here. A pair of members is compared in the methods that have both. The methods disagree on it if two put it in opposite orders, each by more than any stated margin, and it's otherwise too close to tell if one is within that margin. Signs are counted likewise. A percentage is null where the mean size is within the margin. Agreement between methods doesn't show that they're right.", "quantities": [{"quantity": "the barrier from the lowest earlier minimum on the surface to the saddle, in eV", "methods_and_checks": ["Plane-wave PAW DFT on slabs in the DFT code, with no zero-point terms. A learned potential proposed the structures, r²SCAN+rVV10 converged them, and any other method is a single point on those. This sort of step missed our check against measurements. Against 6 measured barriers to the desorption of H₂ from Si, Ge and diamond, and of HCl and HBr from Ge, with zero-point terms added and the lowest of our mechanisms for each, r²SCAN+rVV10 was off by 0.33 eV on average (15% of their mean size), and too high in 4. On the same structures the error was 0.34 eV (15%) in HSE06-D3(BJ), 0.43 eV (19%) in rev-vdW-DF2, 0.49 eV (21%) in RPBE. Of 8 differences over 0.3 eV between those cases, r²SCAN+rVV10 had the right sign in 8, and was off by 0.63 eV (39%) on average. Most of the references rest on desorption peaks with an assumed prefactor, and are uncertain by about 15%. The largest misses, on diamond, are each for one mechanism. RPBE has no dispersion term, so can put a state that dispersion binds, as it does a large adsorbed molecule, far too high. The methods' agreement is therefore also counted without it."], "members": [{"member": "Br* + H* → HBr(g), at two neighbouring top atoms (Ge–Br and Ge–H)", "note": "The path rises with no saddle."}, {"member": "CH₃* + H* → CH₄(g), at two neighbouring top atoms (Ge–CH₃ and Ge–H)", "r²SCAN+rVV10": 2.63, "HSE06-D3(BJ)": 2.72, "rev-vdW-DF2": 2.3, "RPBE": 2.38}, {"member": "Cl* + H* → HCl(g), at two neighbouring top atoms (Ge–Cl and Ge–H)", "note": "The path rises with no saddle."}, {"member": "F* + H* → HF(g), at two neighbouring top atoms (Ge–F and Ge–H)", "r²SCAN+rVV10": 1.88, "HSE06-D3(BJ)": 1.96, "rev-vdW-DF2": 1.57, "RPBE": 1.66}, {"member": "H* + H* → H₂(g), at two neighbouring top atoms (Ge–H and Ge–H)", "r²SCAN+rVV10": 1.77, "HSE06-D3(BJ)": 1.86, "rev-vdW-DF2": 1.44, "RPBE": 1.52}, {"member": "I* + H* → HI(g), at two neighbouring top atoms (Ge–I and Ge–H)", "note": "The path rises with no saddle."}], "agreement": {"margin": 0.03, "all methods but RPBE": {"on_each_member's_sign": {"agree": 3, "disagree": 0}, "on_each_pair's_order": {"agree": 3, "disagree": 0}}, "all methods": {"on_each_member's_sign": {"agree": 3, "disagree": 0}, "on_each_pair's_order": {"agree": 3, "disagree": 0}}, "HSE06-D3(BJ) against r²SCAN+rVV10": {"on_each_member's_sign": {"agree": 3, "disagree": 0}, "on_each_pair's_order": {"agree": 3, "disagree": 0}, "mean_difference": 0.0867, "mean_absolute_difference_as_percent_of_the_mean_size": 4.1, "mean_absolute_difference_in_changes_between_members_as_percent_of_their_mean_size": 1.2}, "rev-vdW-DF2 against r²SCAN+rVV10": {"on_each_member's_sign": {"agree": 3, "disagree": 0}, "on_each_pair's_order": {"agree": 3, "disagree": 0}, "mean_difference": -0.323, "mean_absolute_difference_as_percent_of_the_mean_size": 15.4, "mean_absolute_difference_in_changes_between_members_as_percent_of_their_mean_size": 2.3}, "RPBE against r²SCAN+rVV10": {"on_each_member's_sign": {"agree": 3, "disagree": 0}, "on_each_pair's_order": {"agree": 3, "disagree": 0}, "mean_difference": -0.24, "mean_absolute_difference_as_percent_of_the_mean_size": 11.5, "mean_absolute_difference_in_changes_between_members_as_percent_of_their_mean_size": 3.5}}}, {"quantity": "the largest rise on the whole way from the reactants to the products, any desorption included, in eV", "methods_and_checks": ["Plane-wave PAW DFT on slabs in the DFT code, with no zero-point terms. A learned potential proposed the structures, r²SCAN+rVV10 converged them, and any other method is a single point on those. This sort of step missed our check against measurements. Against 6 measured barriers to the desorption of H₂ from Si, Ge and diamond, and of HCl and HBr from Ge, with zero-point terms added and the lowest of our mechanisms for each, r²SCAN+rVV10 was off by 0.33 eV on average (15% of their mean size), and too high in 4. On the same structures the error was 0.34 eV (15%) in HSE06-D3(BJ), 0.43 eV (19%) in rev-vdW-DF2, 0.49 eV (21%) in RPBE. Of 8 differences over 0.3 eV between those cases, r²SCAN+rVV10 had the right sign in 8, and was off by 0.63 eV (39%) on average. Most of the references rest on desorption peaks with an assumed prefactor, and are uncertain by about 15%. The largest misses, on diamond, are each for one mechanism. RPBE has no dispersion term, so can put a state that dispersion binds, as it does a large adsorbed molecule, far too high. The methods' agreement is therefore also counted without it."], "members": [{"member": "Br* + H* → HBr(g), at two neighbouring top atoms (Ge–Br and Ge–H)", "note": "No saddle was found.", "r²SCAN+rVV10": 2.59, "HSE06-D3(BJ)": 2.65, "rev-vdW-DF2": 2.13, "RPBE": 1.8}, {"member": "CH₃* + H* → CH₄(g), at two neighbouring top atoms (Ge–CH₃ and Ge–H)", "r²SCAN+rVV10": 2.63, "HSE06-D3(BJ)": 2.72, "rev-vdW-DF2": 2.3, "RPBE": 2.38}, {"member": "Cl* + H* → HCl(g), at two neighbouring top atoms (Ge–Cl and Ge–H)", "note": "No saddle was found.", "r²SCAN+rVV10": 2.4, "HSE06-D3(BJ)": 2.42, "rev-vdW-DF2": 1.95, "RPBE": 1.65}, {"member": "F* + H* → HF(g), at two neighbouring top atoms (Ge–F and Ge–H)", "r²SCAN+rVV10": 2.07, "HSE06-D3(BJ)": 1.96, "rev-vdW-DF2": 1.6, "RPBE": 1.66}, {"member": "H* + H* → H₂(g), at two neighbouring top atoms (Ge–H and Ge–H)", "r²SCAN+rVV10": 1.77, "HSE06-D3(BJ)": 1.86, "rev-vdW-DF2": 1.44, "RPBE": 1.52}, {"member": "I* + H* → HI(g), at two neighbouring top atoms (Ge–I and Ge–H)", "note": "No saddle was found.", "r²SCAN+rVV10": 2.73, "HSE06-D3(BJ)": 2.86, "rev-vdW-DF2": 2.26, "RPBE": 1.87}], "agreement": {"margin": 0.03, "all methods but RPBE": {"on_each_member's_sign": {"agree": 6, "disagree": 0}, "on_each_pair's_order": {"agree": 14, "disagree": 1}}, "all methods": {"on_each_member's_sign": {"agree": 6, "disagree": 0}, "on_each_pair's_order": {"agree": 13, "disagree": 1, "too_close_to_tell": 1}}, "HSE06-D3(BJ) against r²SCAN+rVV10": {"on_each_member's_sign": {"agree": 6, "disagree": 0}, "on_each_pair's_order": {"agree": 15, "disagree": 0}, "mean_difference": 0.0467, "mean_absolute_difference_as_percent_of_the_mean_size": 3.5, "mean_absolute_difference_in_changes_between_members_as_percent_of_their_mean_size": 21.6}, "rev-vdW-DF2 against r²SCAN+rVV10": {"on_each_member's_sign": {"agree": 6, "disagree": 0}, "on_each_pair's_order": {"agree": 14, "disagree": 1}, "mean_difference": -0.418, "mean_absolute_difference_as_percent_of_the_mean_size": 17.7, "mean_absolute_difference_in_changes_between_members_as_percent_of_their_mean_size": 16.9}, "RPBE against r²SCAN+rVV10": {"on_each_member's_sign": {"agree": 6, "disagree": 0}, "on_each_pair's_order": {"agree": 13, "disagree": 1, "too_close_to_tell": 1}, "mean_difference": -0.552, "mean_absolute_difference_as_percent_of_the_mean_size": 23.3, "mean_absolute_difference_in_changes_between_members_as_percent_of_their_mean_size": 75.1}}}, {"quantity": "the reaction energy, in eV", "methods_and_checks": ["Plane-wave PAW DFT on slabs in the DFT code, with no zero-point terms. A learned potential proposed the structures, r²SCAN+rVV10 converged them, and any other method is a single point on those. This sort of step missed our check against measurements. Against 6 measured barriers to the desorption of H₂ from Si, Ge and diamond, and of HCl and HBr from Ge, with zero-point terms added and the lowest of our mechanisms for each, r²SCAN+rVV10 was off by 0.33 eV on average (15% of their mean size), and too high in 4. On the same structures the error was 0.34 eV (15%) in HSE06-D3(BJ), 0.43 eV (19%) in rev-vdW-DF2, 0.49 eV (21%) in RPBE. Of 8 differences over 0.3 eV between those cases, r²SCAN+rVV10 had the right sign in 8, and was off by 0.63 eV (39%) on average. Most of the references rest on desorption peaks with an assumed prefactor, and are uncertain by about 15%. The largest misses, on diamond, are each for one mechanism. RPBE has no dispersion term, so can put a state that dispersion binds, as it does a large adsorbed molecule, far too high. The methods' agreement is therefore also counted without it."], "members": [{"member": "Br* + H* → HBr(g), at two neighbouring top atoms (Ge–Br and Ge–H)", "r²SCAN+rVV10": 2.59, "HSE06-D3(BJ)": 2.65, "rev-vdW-DF2": 2.13, "RPBE": 1.8}, {"member": "CH₃* + H* → CH₄(g), at two neighbouring top atoms (Ge–CH₃ and Ge–H)", "r²SCAN+rVV10": 1.31, "HSE06-D3(BJ)": 1.36, "rev-vdW-DF2": 0.88, "RPBE": 0.57}, {"member": "Cl* + H* → HCl(g), at two neighbouring top atoms (Ge–Cl and Ge–H)", "r²SCAN+rVV10": 2.4, "HSE06-D3(BJ)": 2.42, "rev-vdW-DF2": 1.95, "RPBE": 1.65}, {"member": "F* + H* → HF(g), at two neighbouring top atoms (Ge–F and Ge–H)", "r²SCAN+rVV10": 2.07, "HSE06-D3(BJ)": 1.93, "rev-vdW-DF2": 1.6, "RPBE": 1.41}, {"member": "H* + H* → H₂(g), at two neighbouring top atoms (Ge–H and Ge–H)", "r²SCAN+rVV10": 1.65, "HSE06-D3(BJ)": 1.7, "rev-vdW-DF2": 1.17, "RPBE": 1.07}, {"member": "I* + H* → HI(g), at two neighbouring top atoms (Ge–I and Ge–H)", "r²SCAN+rVV10": 2.73, "HSE06-D3(BJ)": 2.86, "rev-vdW-DF2": 2.26, "RPBE": 1.87}], "agreement": {"margin": 0.03, "all methods but RPBE": {"on_each_member's_sign": {"agree": 6, "disagree": 0}, "on_each_pair's_order": {"agree": 15, "disagree": 0}}, "all methods": {"on_each_member's_sign": {"agree": 6, "disagree": 0}, "on_each_pair's_order": {"agree": 15, "disagree": 0}}, "HSE06-D3(BJ) against r²SCAN+rVV10": {"on_each_member's_sign": {"agree": 6, "disagree": 0}, "on_each_pair's_order": {"agree": 15, "disagree": 0}, "mean_difference": 0.0283, "mean_absolute_difference_as_percent_of_the_mean_size": 3.5, "mean_absolute_difference_in_changes_between_members_as_percent_of_their_mean_size": 14.3}, "rev-vdW-DF2 against r²SCAN+rVV10": {"on_each_member's_sign": {"agree": 6, "disagree": 0}, "on_each_pair's_order": {"agree": 15, "disagree": 0}, "mean_difference": -0.46, "mean_absolute_difference_as_percent_of_the_mean_size": 21.6, "mean_absolute_difference_in_changes_between_members_as_percent_of_their_mean_size": 3.1}, "RPBE against r²SCAN+rVV10": {"on_each_member's_sign": {"agree": 6, "disagree": 0}, "on_each_pair's_order": {"agree": 15, "disagree": 0}, "mean_difference": -0.73, "mean_absolute_difference_as_percent_of_the_mean_size": 34.4, "mean_absolute_difference_in_changes_between_members_as_percent_of_their_mean_size": 17.6}}}]}